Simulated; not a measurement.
{"formula": "CrAs", "space_group": "Pnma", "property": "relaxed structure and ground state", "method": {"name": "OFR2", "program": "VASP 6.6.1", "in_general": "The crystal is relaxed with density functional theory in VASP, a plane-wave PAW code, using OFR2, a meta-GGA functional that takes the density's Laplacian in place of the orbitals' kinetic energy, with spin. DFT starts from a learned potential's guess (PET-MAD or PET-OMat) where that lies near the starting structure, and from the starting structure too where the guess goes far. A few collinear magnetic orders are tried wherever a moment survives, and the relaxation keeps the starting symmetry unless such an order lowers it. All this is at 0 K, for perfectly ordered crystals, without zero-point energy, spin–orbit coupling, a Hubbard U or long-range dispersion forces. VASP gives the energies, forces and stresses, and our own optimiser moves the atoms and the cell, with the stress corrected for the finite cutoff. In our tests 14 of 17 magnets with up to four atoms gave a result, for 4 to 38 core-hours each, and most larger ones hadn't after three hours on 16 CPUs. Its stress missed its energy's slope by enough to move the volumes of elemental H, Mn and Fe by 4 to 5%, and its forces on Zr were noisy by up to 0.08 eV/Å. Two elements that it doesn't take here converged in it to energies that seem too low by over 0.1 eV per atom, and a compound could do the same.", "caveats": ["In our tests this functional took one or more elements, which it isn't run on, to energies that seem too low by over 0.1 eV per atom. A compound could do the same."]}, "caution": "Some of these results are doubtful; see the notes after them.", "structure": {"cell": {"a": 5.521, "b": 3.634, "c": 6.138}, "sites": [["Cr", "4c", 0.0116, 0.25, 0.2085], ["As", "4c", 0.2027, 0.25, 0.5824]], "relaxed_in": "OFR2", "starting_structure": "a measured one from the Crystallography Open Database", "before_relaxation": {"space_group": "Pnma", "cell": {"a": 5.741, "b": 3.486, "c": 6.222}, "sites": [["Cr", "4c", 0.01, 0.25, 0.19], ["As", "4c", 0.2, 0.25, 0.58]]}}, "values": {"volume_Å3_per_atom": 15.39, "density_g_per_cm3": 6.85, "formation_energy_eV_per_atom": -0.295, "band_gap_eV": 0.0, "magnetic_order": "antiferromagnetic", "net_spin_moment_μB_per_formula_unit": 0.0, "largest_atomic_spin_moment_μB": 2.31}, "measured": ["Measured at an unlisted temperature: a = 5.741 Å, b = 3.486 Å and c = 6.222 Å (Wyckoff, Crystal Structures, volume 1, 1963; COD 9008929). The relaxed volume is 1.1% smaller. In the measured cell, the relaxed fractional coordinates put every atom within 0.12 Å of its measured place."], "notes_on_the_results": {"notes": ["Relaxed CrAs: space group Pnma, 8 atoms in the primitive cell, 15.39 Å³ per atom, 6.85 g/cm³", "Neighbours: Cr has 6 As (1 at 2.47, 2 at 2.52 and 3 at 2.53 Å) and 4 Cr (2 at 2.81 and 2 at 3.14 Å) [CrAs₆ octahedron, angles 75 to 102°]. As has 6 Cr (1 at 2.47, 2 at 2.52 and 3 at 2.53 Å).", "Formation energy: −0.295 eV per atom, from antiferromagnetic bcc Cr (space group Im-3m) and grey As (space group R-3m).", "Magnetism: antiferromagnetic, with no net moment. Spins are opposed in all of the Cr–Cr pairs at 2.81 Å and in all at 3.14 Å. The spins form alternating (101) layers, 1.7 to 2.4 Å apart. The moments within atomic spheres, whose radii are about 0.4 of each atom's shortest bond and so grow with it, are Cr ±2.31 μB.", "This is the lowest state found from 15 collinear starts. On the structure relaxed from parallel spins, rougher runs with fewer k-points give the states these energies in meV per Cr, by the share of Cr–Cr pairs that are opposed: half at 2.83 Å, all at 3.29 Å and all at 5.62 Å, −36; half at 2.83 Å, all at 3.29 Å and none at 5.62 Å, −34; this order (all at 2.83 Å, all at 3.29 Å and none at 5.62 Å), −32; parallel, 0. With each relaxed and with the full k-points, this state lies 56 meV per Cr below parallel spins. The order that is lowest in the list ends 19.5 meV per Cr above this one. The list leaves out further states, from +15.0 up.", "By our own fit to the orders' energies, the couplings compete. So a non-collinear order, which this search leaves out, may be lower.", "Band gap (OFR2): none, so it is a metal. The density of states at the Fermi level, averaged over about 0.1 eV, is 0.36 per eV per atom."], "on_the_method": {"caveats": ["By our own fit to the orders' energies, the couplings compete. So a non-collinear order, which this search leaves out, may be lower."]}}, "run_times": {"this_calculation": ["VASP, OFR2 single point, 7 runs (8 atoms, light settings): from 2.8 min (200 k-points) to 8.4 min (192 k-points, spin-polarised) on 4 vCPUs (AMD EPYC), summing to 41 min.", "VASP, OFR2 single point, 14 runs (spin-polarised): from 2.9 min (8 atoms, 200 k-points, light settings) to 26 min (16 atoms, 192 k-points) on 16 vCPUs, summing to 3.1 h.", "VASP, OFR2 single point (16 atoms, 192 k-points, spin-polarised): 77 min on 32 vCPUs (AMD EPYC).", "The learned potential PET-OMat, finite-difference Hessian to precondition DFT's relaxation, 7 runs: from 8 s (8 atoms) to 16 s (16 atoms) on 4 vCPUs (AMD EPYC), summing to 81 s.", "VASP, OFR2 relaxation, 3 runs (8 atoms, spin-polarised): from 56 min (168 k-points, 9 steps) to 1.8 h (360 k-points, 4 steps) on 16 vCPUs, summing to 3.7 h.", "VASP, OFR2 relaxation, 3 runs (16 atoms, spin-polarised): from 69 min (84 k-points, 8 steps) to 9.9 h (100 k-points, 17 steps) on 32 vCPUs, summing to 14 h.", "VASP, OFR2 relaxation, with its SCF unconverged, 2 runs (16 atoms, 90 k-points, spin-polarised): 2.2 to 3.1 h each on 32 vCPUs (Intel Xeon).", "VASP, check of an input that wasn't run, unfinished: 3 s on 32 vCPUs (Intel Xeon).", "VASP, OFR2 single point with band energies (8 atoms, 384 k-points, bands at 176 k-points, spin-polarised): 13 min on 16 vCPUs (AMD EPYC).", "Together these used 766 vCPU-hours."]}}